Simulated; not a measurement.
{"formula": "LaMg2NiAl", "space_group": "P4/mmm", "property": "relaxed structure and formation energy", "method": {"name": "r²SCAN", "program": "dft", "known_error": "On alloys and other crystals with few anions or none in our tests, it missed measured formation enthalpies by 0.05 eV per atom and volumes by 1.5% on average. Its competing phases and elements may have used any of our builds. Put on one zero, their energies agreed within 0.13 meV per atom in nine of ten, but about one magnetic run in fifty ended in another state."}, "notes": ["A learned potential took the relaxation's first steps, and DFT finished it. No distortion of lower symmetry was looked for, except any that an order of spins or orbitals brings, so the crystal may be unstable against one.", "The hull is built from a list of measured and predicted phases of these elements, in the same method. Most of those were relaxed by a learned potential and then loosely by DFT, which in a few left the potential's cell as it was.", "In our tests the cohesive energies of 22 transition metals missed by 0.4 eV per atom on average, and a compound carries its elements' errors in proportion.", "The states at the Fermi level are averaged over about 0.1 eV.", "Our list of phases has no other structure of this formula, so none was compared."], "values": {"formation_energy_eV_per_atom": -0.272, "energy_above_hull_meV_per_atom": 96, "cohesive_energy_eV_per_atom": 3.39, "band_gap_eV": 0.0, "states_at_fermi_level_per_eV_per_atom": 0.24, "unenhanced_sommerfeld_coefficient_mJ_per_K2_per_mol_of_atoms": 0.57, "density_g_per_cm3": 4.22, "volume_Å3_per_atom": 21.5, "magnetic_order": "none", "dimensions_of_bonding": 3, "is_polar": false, "nearest_neighbours_Å": {"Ni–Al": 2.32, "Mg–Ni": 2.41, "La–Mg": 3.34}, "neighbours": {"La": "8 Mg at 3.34 Å and 4 Al at 3.41 Å [cuboctahedron]", "Mg": "2 Ni at 2.41 Å (180° apart), 4 La at 3.34 Å and 4 Al at 3.34 Å", "Ni": "2 Al at 2.32 Å and 4 Mg at 2.41 Å", "Al": "2 Ni at 2.32 Å (180° apart), 8 Mg at 3.34 Å and 4 La at 3.41 Å"}, "shortest_distances_of_other_pairs_Å": {"Mg–Mg": 3.41}, "lowest_mixture_of_other_formulas": [{"formula": "LaMg3", "space_group": "Fm-3m", "share_of_atoms": 0.533, "formation_energy_eV_per_atom": -0.152, "structure_is_from": "the Materials Project"}, {"formula": "LaNi2Al3", "space_group": "Cmcm", "share_of_atoms": 0.2, "formation_energy_eV_per_atom": -0.654, "structure_is_from": "the Materials Project"}, {"formula": "NiAl", "space_group": "Pm-3m", "share_of_atoms": 0.133, "formation_energy_eV_per_atom": -0.676, "structure_is_from": "the Materials Project"}, {"formula": "LaNi2Al", "space_group": "R-3m", "share_of_atoms": 0.133, "formation_energy_eV_per_atom": -0.5, "structure_is_from": "Alexandria"}], "energy_above_that_mixture_meV_per_atom": 96}, "structure": {"cell": {"a": 4.815, "c": 4.635}, "sites": [["La", "1a", 0, 0, 0], ["Mg", "2e", 0, 0.5, 0.5], ["Ni", "1d", 0.5, 0.5, 0.5], ["Al", "1c", 0.5, 0.5, 0]], "relaxed_in": "r²SCAN", "before_relaxation": {"source": "a calculated one from the Alexandria database", "space_group": "P4/mmm", "cell": {"a": 4.838, "c": 4.662}, "sites": [["La", "1a", 0, 0, 0], ["Mg", "2e", 0, 0.5, 0.5], ["Ni", "1d", 0.5, 0.5, 0.5], ["Al", "1c", 0.5, 0.5, 0]]}}, "notes_on_the_results": {"notes": ["The formation energy is relative to double hcp La, hcp Mg, ferromagnetic fcc Ni and fcc Al.", "No lower state came from starting with parallel or opposed spins.", "Its electrons could fill whole bands, but these overlap the next by at least 1.13 eV."]}, "run_times": {"relaxation_and_ground_state": ["The learned potential PET-OMat, first guess at the structure, which DFT may not use (5 atoms): 11 s on 4 vCPUs (Intel Xeon).", "r²SCAN single point, 10 runs: from 3 s (5 atoms, 5×5×5 k-mesh, spin-polarised) to 7 s (10 atoms, 144 k-points, spin-polarised, light settings) on 4 vCPUs (AMD EPYC), summing to 46 s.", "r²SCAN relaxation (5 atoms, 360 k-points, 5 steps): 5 s on 4 vCPUs (AMD EPYC).", "r²SCAN single point with band energies (5 atoms, 384 k-points, bands at 207 k-points): 5 s on 4 vCPUs (AMD EPYC).", "Together these used 4.5 vCPU-minutes."]}}